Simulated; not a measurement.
{"formula": "GaVO4", "space_group": "Cmcm", "property": "point defect", "of": {"defect": "F on O's site", "site": ["O", "8f", 0, 0.238, 0.0297]}, "method": {"name": "HSE06 supercell at one k-point, with the atoms held where r²SCAN left them after a search in PBEsol, and corrected for its size", "program": "VASP 6.6.1, with our DFT code for the band gap and the permittivities, and pydefect 0.10.1 for the correction", "known_error": "Twenty donors' levels were 0.13 eV from measured ones on average, but the eight deeper than 0.1 eV were 0.3 off and the worst 1.2."}, "notes": ["Each charge's spin was chosen in PBEsol, at a k-point that splits degenerate levels, so a higher one may be the true one. Only the nearest neighbours are listed, so longer bonds may be left out.", "In such a compound of V, HSE06's gap may be too wide as well as too narrow, and the levels' depths err with it.", "The remaining notes are on the crystal's structure and ground state.", "In our tests on thirteen oxides of pentavalent V, the gap in r²SCAN was from 13% narrower than the measured one to 30% wider, and more often wider."], "caution": "Some of these results are doubtful; see the notes after them.", "values": {"host_band_gap_eV": 4.76, "stable_charges": null, "transition_levels": [{"charges": "+1/0", "above_valence_band_eV": 2.58, "below_conduction_band_eV": 2.18}, {"charges": "0/-1", "above_valence_band_eV": null, "below_conduction_band_eV": null}]}, "structure": {"cell": {"a": 5.576, "b": 8.194, "c": 6.017}, "sites": [["Ga", "4a", 0, 0, 0], ["V", "4c", 0, 0.3579, 0.25], ["O", "8f", 0, 0.238, 0.0297], ["O", "8g", 0.2338, 0.9794, 0.25]], "relaxed_in": "r²SCAN", "starting_structure": "a calculated one from the Alexandria database"}, "ground_state": {"method": "r²SCAN", "program": "our DFT code", "energy_above_hull_meV_per_atom": 0, "magnetic_order": "none"}, "notes_on_the_results": {"notes": ["Charges from +1 to −1 were calculated, in a supercell of 96 atoms whose images lie 11.2 Å apart. There, at one mean-value k-point, away from Γ, VASP relaxed ten defect structures with PBEsol, and then, with r²SCAN, the best at each charge that the defect held. A relaxation stops, often at its first step in the second functional, once it is predicted to gain under 4 meV more in the first or 8 meV in the second, and that gain is counted. One that runs out of steps may have up to 50 meV left. The size correction (after Kumagai and Oba) uses a static permittivity of 8.9 to 12.8 by axis. Of two sites it is on the one that is lowest at a charge of +1, by 0.21 eV in PBEsol. Its other charges were started only there, and on another site its levels may differ.", "VASP then ran HSE06 on three of the defect's structures and on the perfect cell, with the atoms held. Those are the states that were stable in r²SCAN or might become so, and the hybrid hasn't tested any other charge. The valence-band top is the perfect cell's highest level, moved by r²SCAN's step from its k-point to the true top, and the gap of 4.8 eV is HSE06's by our DFT code.", "The study in r²SCAN has these doubts. At a charge of −1, but for the move of the conduction-band bottom to HSE06's, electrons are bound hardly more deeply than in the perfect crystal, if at all, and may lie on the host. So that charge isn't counted. Whether a charge more negative than 0 is stable isn't known, since that turns on an energy that this method can't give. The hybrid ran only on its structures, so a level beside a charge of −1 isn't settled here either.", "As the Fermi level rises through the gap, the defect's charge seems to go from +1 to 0, then −1. (+1/0) lies 2.58 eV above the valence-band top and 2.18 eV below the conduction-band bottom. (0/−1) isn't settled, and came out 4.23 eV above the valence-band top and 0.53 eV below the conduction-band bottom.", "Counting from the valence-band top, the study from r²SCAN's energies, in the same gap, has (+1/0) at 3.01 eV; (0/−1) at 4.18 eV. Not all of that study's levels are settled.", "At a charge of +1, it has 1 V at 1.78 Å and 1 Ga at 2.09 Å, where O had 1 V at 1.65 Å and 1 Ga at 1.96 Å. At a charge of 0, with one unpaired electron and 91% of the atoms' spin on one V, it has 1 V at 1.86 Å and 1 Ga at 2.00 Å, where O had 1 V at 1.65 Å and 1 Ga at 1.96 Å. At a charge of −1, with two unpaired electrons and 91% of the atoms' spin on one V, it has 1 V at 1.91 Å and 1 Ga at 1.97 Å, where O had 1 V at 1.65 Å and 1 Ga at 1.96 Å.", "At a charge of −1, HSE06 leaves a force of 2.5 eV/Å, net of any in the perfect cell, on an atom, so that state might gain up to some tenths of an eV by relaxing."]}, "run_times": {"this_property": ["Our DFT code, r²SCAN single point (12 atoms, 60 k-points): 12 s on 4 vCPUs (Intel Xeon).", "Our DFT code, HSE06 single point with band energies (12 atoms, 45 k-points, bands at 3 k-points): 28 s on 16 vCPUs (AMD EPYC).", "Our DFT code, r²SCAN single point with band energies (12 atoms, 180 k-points, bands at 4 k-points): 15 s on 4 vCPUs (Intel Xeon).", "Our DFT code, r²SCAN DFPT Γ-point phonons, permittivity and Born charges with their ground state (12 atoms, 60 k-points, further k-points of its own for the field's response): 12 s on 16 vCPUs (AMD EPYC).", "pydefect, finite-size charge corrections, 13 runs: 2 to 4 s each on 4 vCPUs (AMD EPYC), summing to 36 s.", "Its runs, timed or not, include those on the perfect crystal, and the semilocal search for the defect's structures."]}}